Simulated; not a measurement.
{"formula": "Pd2ZrIn", "space_group": "Fm-3m", "property": "phonon-limited electrical resistivity", "method": {"name": "An attempt at harmonic phonons and their coupling to the electrons by linear response in r²SCAN, without spin–orbit coupling", "program": "dft", "known_error": "In our tests, several metals that have been made had an imaginary phonon in PBEsol, and of the 48 that didn't, three had one in r²SCAN."}, "values": {"resistivity_300K_microohm_cm": null}, "structure": {"cell": {"a": 6.581}, "sites": [["Pd", "8c", 0.25, 0.25, 0.25], ["Zr", "4a", 0, 0, 0], ["In", "4b", 0.5, 0.5, 0.5]], "relaxed_in": "r²SCAN", "starting_structure": "a calculated one from the Materials Cloud three-dimensional crystals database, as copied in the data set Massive Atomic Diversity"}, "ground_state": {"method": "r²SCAN", "program": "dft", "energy_above_hull_meV_per_atom": 0, "magnetic_order": "none"}, "notes_on_the_results": {"notes": ["No value is given. In r²SCAN it has an imaginary harmonic phonon, of 2.3i meV at q = (0.67, 0.67, 0) in the reciprocal axes of the cell that is given. The crystal may distort, or be held by its atoms' own motion, or the functional may be wrong. A mode this small can also come from too few k-points. In that phonon, Pd has 71% of the atoms' mean square displacement, In 16% and Zr 13%. Of the mean square motion between Pd and its nearest neighbours (Zr and In), 4% is along the bonds and the rest across them. The interpolated phonons have a larger imaginary one, of 2.8i meV at q = (0.55, 0.55, 0) in the reciprocal axes of the cell that is given, which may be a real instability or the interpolation's fault."]}, "run_times": {"this_property": ["r²SCAN single point (4 atoms, 5×5×5 k-mesh): 5 s on 4 vCPUs (AMD EPYC).", "r²SCAN relaxation, 2 runs (4 atoms): 6 s (8×8×8 k-mesh, 2 steps) and 15 s (14×14×14 k-mesh, 4 steps) on 4 vCPUs (AMD EPYC).", "r²SCAN DFPT electron–phonon coupling with its ground state, Boltzmann resistivity and Eliashberg equations, stopped early after an imaginary phonon (4 atoms, 9×9×9 k-mesh, 3×3×3 q-mesh): 8.2 min on 16 vCPUs (AMD EPYC).", "Together these used 2.2 vCPU-hours."]}}